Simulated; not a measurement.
{"formula": "CsKSiSe3", "space_group": "C2/m", "property": "band gap", "method": {"name": "HSE06, without phonons or spin–orbit coupling, but for the values that name the coupling", "program": "dft", "known_error": "In our tests on 150 semiconductors to which it gave 1 to 4 eV, HSE06 missed the measured gap by 0.3 eV on average, and was up to about 1 eV too narrow in ionic ones."}, "notes": ["Coordinates of k are in the reciprocal axes of the conventional cell."], "structure": {"cell": {"a": 13.843, "b": 7.129, "c": 10.082, "beta": 127.14}, "sites": [["Cs", "4i", 0.1995, 0, 0.8207], ["K", "4i", 0.4168, 0, 0.6369], ["Si", "4i", 0.1226, 0, 0.1876], ["Se", "4g", 0, 0.2423, 0], ["Se", "4i", 0.1201, 0, 0.405], ["Se", "4i", 0.3051, 0, 0.2464]], "relaxed_in": "r²SCAN+rVV10", "starting_structure": "a calculated one from the Open Quantum Materials Database"}, "values": {"band_gap_eV": 2.95, "gap_type": "indirect", "valence_top_at": "Γ", "conduction_bottom_at": "zone-boundary point k = (1, 0, −0.5)", "least_direct_gap_eV": 3.05, "least_direct_gap_at": "zone-boundary point k = (1, 0, −0.5)", "band_gap_with_spin_orbit_eV": 2.94}, "ground_state": {"method": "r²SCAN+rVV10", "program": "dft", "energy_above_hull_meV_per_atom": 1, "band_gap_eV": 2.37, "magnetic_order": "none"}, "notes_on_the_results": {"notes": ["The gap with spin–orbit coupling is HSE06's, less the 0.01 eV that the coupling takes from the gap in r²SCAN on this structure.", "The remaining notes are on the crystal's structure and ground state.", "The crystal's relaxation began in space group P-1 with 12 atoms in the primitive cell, and ended within 0.03 Å of the higher symmetry of space group C2/m."]}, "run_times": {"this_property": ["HSE06 single point with band energies (12 atoms, 36 k-points, bands at 7 k-points): 19 s on 32 vCPUs (Intel Xeon).", "r²SCAN single point (12 atoms, 36 k-points): 7 s on 4 vCPUs (AMD EPYC).", "r²SCAN single point (12 atoms, 120 k-points): 13 s on 16 vCPUs (Intel Xeon).", "r²SCAN single point with band energies, 2 runs (12 atoms, 36 k-points): 5 s (bands at 30 k-points) and 9 s (bands at 120 k-points) on 16 vCPUs (AMD EPYC).", "r²SCAN single point with band energies (12 atoms, 36 k-points, bands at 15 k-points): 9 s on 4 vCPUs (AMD EPYC).", "r²SCAN+SOC single point with band energies (12 atoms, 36 k-points, with a search for the band edges over many further k-points): 22 s on 16 vCPUs (Intel Xeon).", "Together these used 24 vCPU-minutes.", "Of these, the runs added for a study of the band edges with spin–orbit coupling (methods run: r²SCAN, r²SCAN+SOC) used 14 vCPU-minutes.", "A calculation may also rest on runs that weren't added for it."]}}